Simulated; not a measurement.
{"formula": "LaScNpO6", "space_group": "P-31c", "property": "effective masses", "method": {"name": "r²SCAN without spin–orbit coupling or phonons, as the bare bands' conductivity masses, averaged over each edge's carriers at 300 K", "program": "The DFT code and BoltzTraP2 26.3.1"}, "notes": ["A carrier's mass is the harmonic mean over directions.", "The distance to the next band is the least at one k-point, among the states within 0.1 eV of the edge.", "A density-of-states mass is that of one band with both spins which would hold as many carriers.", "The moments are held in their order, which a real crystal may have lost at 300 K. Another order, even of nearly the same energy, can halve or double a heavy mass.", "Values are capped at 50 mₑ. A heavier mass is only rough, and the interpolation's noise can make it far too light.", "In reality an actinide's 5f bands are much changed by spin–orbit coupling and by correlation, which are left out, so the figures for any edge that is made of them are only a rough guide.", "Coordinates of k are in the reciprocal axes of the conventional cell.", "The remaining notes are on the crystal's structure and ground state.", "A partly filled 5f shell has several states in r²SCAN, and a calculation can end in one that is up to 0.1 eV per atom above the lowest, with another gap and another ranking of the magnetic orders.", "The ground state's moments on neptunium are the spins alone, without the orbital moments that spin–orbit coupling brings. The real moments on neptunium, and their order, may be quite different, or they may vanish.", "r²SCAN puts the filled 5f levels of neptunium too high and the empty ones too low, so the real gap may be much wider than r²SCAN's, as it was by 1.5 to 2 eV in our tests of three dioxides.", "With spin–orbit coupling a gap in r²SCAN is usually too narrow, so it needn't be nearer the real one than the gap without.", "r²SCAN can choose the wrong magnetic order, or give one to a crystal that really has none."], "caution": "Some of these results are doubtful; see the notes after them.", "values": {"electron_mass_mₑ": 28, "electron_masses_by_direction_mₑ": {"in the ab plane": 24, "along c": 44}, "electron_density_of_states_mass_mₑ": 21, "effective_density_of_conduction_states_at_300_K_per_cm3": 2.4e+21, "conduction_bottom_at": "near k = (0.29, 0, 0)", "distance_to_the_next_conduction_band_of_its_spin_eV": 0.0, "distance_to_the_conduction_bottom_of_the_other_spin_eV": 0.08, "hole_mass_mₑ": "over 50", "hole_masses_by_direction_mₑ": {"in the ab plane": "over 50", "along c": "over 50"}, "hole_density_of_states_mass_mₑ": 24, "effective_density_of_valence_states_at_300_K_per_cm3": 2.9e+21, "valence_top_at": "Γ", "distance_to_the_next_valence_band_of_its_spin_eV": 0.0, "distance_to_the_valence_top_of_the_other_spin_eV": 0.66}, "structure": {"cell": {"a": 5.545, "c": 10.13}, "sites": [["La", "2b", 0, 0, 0], ["Sc", "2c", "1/3", "2/3", 0.25], ["Np", "2d", "2/3", "1/3", 0.25], ["O", "12i", 0.0068, 0.3647, 0.6417]], "relaxed_in": "r²SCAN", "starting_structure": "a calculated one from the Alexandria database"}, "ground_state": {"method": "r²SCAN", "program": "dft", "energy_above_hull_meV_per_atom": 15, "magnetic_order": "ferromagnetic", "kind_of_order_is_decided_in_this_method": false}, "notes_on_the_results": {"notes": ["The valence band comes within 0.02 eV of its top at a point near k = (0.29, 0, 0) too.", "Holes, whose edge lies at Γ: 210 mₑ in the ab plane and 55 along c, with a harmonic mean of 110. Their band comes within 0.02 eV of that edge at a point near k = (0.29, 0, 0), where the gap counts as direct. Their density-of-states mass, that of one band with both spins which would hold as many carriers as all their valleys do, is 23.9 mₑ. At the edge's own wavevector, the next band of its spin lies 0.08 eV lower. Among the states within 0.1 eV of the edge, that vertical distance falls to zero. The other spin's edge lies about 0.66 eV lower.", "HSE06 puts a band edge in another valley, so the masses may differ from these.", "The gap of these bands, 2.15 eV, is well under HSE06's, 3.87, so their edges may be other states than the real ones, or have other shapes.", "The remaining notes are on the crystal's structure and ground state.", "The magnetic order is undecided, since the lowest states are too close to rank with confidence."], "on_the_method": {"known_error": "We have no test on magnets or on bands as narrow as its electrons' and holes', whose masses depend strongly on the functional, and whose real carriers often hop as small polarons."}}, "run_times": {"this_property": ["r²SCAN single point with band energies, 4 runs (18 atoms, 196 k-points, spin-polarised): from 21 s (bands at 35 k-points) to 1.9 min (bands at 320 k-points) on 16 vCPUs, summing to 3.8 min.", "BoltzTraP2, band interpolation and Boltzmann transport (18 atoms, 18 bands, 136 irreducible k-points): 5 s on 4 vCPUs (AMD EPYC).", "Together these used 60 vCPU-minutes."]}}